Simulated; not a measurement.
{"title": "A matched pair for the selective deposition of Mo: MoCl₅, with butanal as the inhibitor, on Mo(110) and on Si₃N₄", "precursor": "MoCl₅ [molybdenum pentachloride]", "inhibitor": "butanal", "co-reactant": "H₂ [hydrogen]", "series": ["Selective deposition: each precursor, after butanal, on two surfaces. The first is bare Mo(110), and the second is amorphous Si₃N₄ with 4.3 NH₂ and 4.3 NH per nm²", "Selective deposition: MoCl₅ [molybdenum pentachloride], after each inhibitor, on two surfaces. The first is bare Mo(110), and the second is amorphous Si₃N₄ with 4.3 NH₂ and 4.3 NH per nm²", "Selective deposition: MoCl₅ [molybdenum pentachloride], after butanal, on two surfaces. The first is bare Mo(110), and the second is each member in turn"], "method": "Plane-wave PAW DFT, on periodic slabs. Learned potentials quenched any glass and proposed the poses and paths, and r²SCAN+rVV10 refined the lowest, so it gives the structures, bond lengths and charges. The other functionals' energies are single points on those structures, with hybrids only where the slab has a gap. A lower pose or path may exist, and only a few sorts of first reaction were searched. On a layer those were up to three sorts at what is left of the surface, and one attack on the inhibitor.", "known_errors": "Such calculations failed our test of whether they predict a measured selectivity. A kinetic rule, which we fixed beforehand, turned their energies into a call of growth on one surface, on the other, or with no selectivity. It was right for 22 of 50 published cases (44%), where always saying “no selectivity” is right for 25. Of the 25 selective cases it got 6 and had 3 backwards, and it called 9 of the other 25 selective. Where all the functionals agreed it was right for 19 of 38. On 24 further cases it got 11, as does that same guess. This tests the slabs, the energies and that rule together, and says nothing of any one energy's accuracy. The simpler comparisons of rates that are given here weren't tested themselves, and neither they nor the methods' agreement should be read as a forecast of whether or where a film grows. Each surface is one small, ideal patch, which is taken to stay as it is. A rate is that of the most reactive site that was found, however scarce, so a face with few such sites can seem as reactive as one with many. Steps, grain boundaries, dirt, later reactions, the precursor's decomposition in the gas and the growth of nuclei are left out, so a ratio of first steps' rates isn't a film's selectivity. This method's transition states missed our check against measurements: r²SCAN+rVV10 put 18 of 19, mostly of small molecules on silicon and metals, lower against the gas than experiments do, and was off by 0.38 eV on average (76% of their mean size, or 3.7 decades in a rate at 250 °C), and rev-vdW-DF2 by 0.30 eV (59%). A second check judged r²SCAN+rVV10's mean errors by pass marks that we fixed beforehand. Its measurements are mostly of small molecules, and its desorptions mostly of weakly bound ones, near 200 K. The 55 free-energy barriers to desorption from metals were 22% off, mostly too high, which passes, but is no better than guessing one value for all (rev-vdW-DF2 was 30% off, mostly too low, and misses). Without Au and Ag r²SCAN+rVV10's error is 32%, which would miss. The 31 on bare oxides and graphite were 18% off, which passes (rev-vdW-DF2 was 29% off, and misses). The 20 prefactors of desorption were 1.5 decades off, mostly too high, which only just passes, but is no better than guessing one value for all. The 16 free-energy barriers to a first reaction on metals were 26% off, mostly too low, which misses (rev-vdW-DF2 was 26% off, mostly too low, and misses). The 14 free-energy barriers to a layer's decomposition on metals were 51% off, mostly too high, which misses, and is no better than guessing one value for all (rev-vdW-DF2 was 50% off, and misses). The worst was four times too high, in a perfect layer that left its fragments no free site, and 3 more layers gave no value. The 10 chances that a precursor reacts at a collision were 4.2 decades off, too high in 8, which misses, and is no better than guessing one value for all (rev-vdW-DF2 was 4.0 decades off, too high in 8, and misses). About half of those references are our estimates from the dose that saturates a face, whereas the calculation is for its best site. The 12 chances that H₂ or CH₄ reacts at a collision with a metal were 1.6 decades off, too high in 12, which passes (rev-vdW-DF2 was 1.0 decades off, too high in 10, and passes). The 43 full layers' densities were 27% off, which misses. On metals the outcome was right for 42 of 43 molecules that react on heating, and 18 of 27 that leave whole, which misses. Another 5 of its slowest cases hadn't ended. No rate was checked for a precursor of Mo, Ru or Hf, on a native oxide, or for any precursor on a layer. The Si₃N₄ slab isn't in its lowest form. The values here count from the slab as it was prepared, unless they say otherwise.", "definitions": "Energies are electronic ones, in eV, with no zero-point term. A binding energy, a top and a reaction energy count from the surface and the molecule apart, and are negative where they lie lower. A reaction's top is its highest saddle, or what stands in for one, and its products may lie higher still. Its barrier is that top above the whole molecule's bound state, as it's given. No barrier was searched between that state and the gas or a path's start, so the desorption barrier is taken as the binding's size. A reaction's values are those of the site where its path was followed, and its product may lie lower at another. A table of the fastest reaction's rates takes each method's own fastest at each temperature. But on a layer each reaction's way in from the gas was followed too, and gives the top where it's the harder step. A layer's loss counts from the intact layer, with any co-reactant apart. It's that of one of the better-held molecules, so a weaker one may go sooner, and the last ones later. A method that has no value for it is given r²SCAN+rVV10's in the fates. Those and the uptakes are a freshly dosed layer's, before any co-reactant. A star marks what is bound to the surface, and ·H a molecule or ligand that has taken up a hydrogen.", "rates": {"about": "Rates are by transition-state theory, from each named method's energies on r²SCAN+rVV10's structures, with a value for each temperature. The spread is the range of the methods' logarithms. rev-vdW-DF2 and optB88-vdW are close kin, so their agreement shows little. Gases are ideal, with their translation, rigid rotation, symmetry number and spin. Calculated vibrations are r²SCAN+rVV10's harmonic ones, of the whole molecule and of the surface's light atoms that it engages. A small imaginary one counts as real, and any under 50 cm⁻¹ is raised to that. Vibrations from the clean face are r²SCAN+rVV10's harmonic ones for the same sort of state without the inhibitor, so they leave out any entropy that crowding takes. Estimated vibrations come from a rule of ours, which turns a gas's rigid motions into soft vibrations and is fitted to calculated ones, so their prefactors are only typical ones. On 919 calculated states, most of them outside that fit, it misses the free energy's thermal part by 12% on average (about 13-fold in a rate at 280 °C), and by far more with bulky ligands, so it's shifted to match a like calculated state where there is one. Every site is taken to cover 0.2 nm², to match the calculated one, to ignore its neighbours and to trap each molecule that strikes it while it's empty. Desorption follows from that by detailed balance. “At once” marks a constant over kT/h, about 10¹³ s⁻¹, where this theory fails and no spread is given. A reaction's rate is how fast an unreacted site is converted for good, if that were its only reaction. A product can fall back until its by-product leaves, or until a further step uses it up, which is assumed to take a second. Only the time that a site spends unreacted is counted, unless a reaction's note says otherwise, so a rate can exceed that step's. A reaction with no barrier, whose product lies below the bound molecule, is taken straight from the gas, with no wait as that molecule, so its rate is an upper limit. A layer's group that leaves as a molecule counts as lost only once it's in the gas. An H atom that splits off an arriving molecule on a metal is assumed not to return. The rate includes the wait for a molecule, so it can't exceed the collisions, and methods that all reach that limit may still differ on the barrier. Tunnelling, other conformers and a weakly bound molecule's free gliding are left out, so the spread isn't the whole error. These are single steps on an ideal face, and not rates of growth.", "celsius": [250, 400, 550], "pressures_Pa": {"inhibitor": 100, "co-reactant": 100}}, "surfaces": {"Mo(110)": {"is": "bare Mo(110)", "work_function_eV": {"r²SCAN+rVV10": 4.74}}, "Si₃N₄": {"is": "amorphous Si₃N₄ with 4.3 NH₂ and 4.3 NH per nm²", "note": "This is one patch of 1.2 nm² of one glass, whose sites differ from each other and from other patches'. Its top has tetrahedra that share an edge, which may be unusually reactive.", "slab's_band_edges_from_the_vacuum_eV": {"r²SCAN+rVV10": {"highest_filled": -4.53, "lowest_empty": -0.76}, "HSE06-D3(BJ)": {"highest_filled": -5.15, "lowest_empty": -0.75}}}}, "precursor_on_the_clean_surfaces": {"Mo(110)": {"cell": "1.12 nm², 64 atoms before the gas, 3×3 k-points and 510 eV", "doubts": ["Some of these results are doubtful; see the notes after them."], "whole_molecule": {"held_by": "4 bonds between its Mo and the face's Mo and 8 bonds between its Cl and the face's Mo", "shortest_distances_Å": {"its Mo to the face's Mo": 2.58, "its Cl to the face's Mo": 2.41}, "its_most_stretched_bond": "Mo–Cl, by 16%", "bader_charge_of_the_bound_molecule_e": -1.8, "binding_energy_eV": {"r²SCAN+rVV10": -6.78, "rev-vdW-DF2": -6.31, "optB88-vdW": -6.23, "spread": "0.55 eV (8%)"}, "vibrations": "calculated", "desorption": {"log10_prefactor_per_second_at_400_C": 17.4, "log10_rate_constant_per_second": {"r²SCAN+rVV10": [-46.6, -32.3, -23.3], "rev-vdW-DF2": [-42.0, -28.8, -20.4], "optB88-vdW": [-41.3, -28.2, -19.9], "spread": [5.3, 4.1, 3.4]}}}, "fastest_reaction_by_r²SCAN+rVV10_at_400_C": {"equation": "MoCl₅ → MoCl₄* + Cl*", "doubts": ["Some of these results are doubtful; see the notes after them."], "sort": "scission of its Mo–Cl bond", "bader_charge_of_the_gas's_atoms_at_its_end_e": -2.19, "reaction_energy_eV": {"r²SCAN+rVV10": -7.56, "rev-vdW-DF2": -6.98, "optB88-vdW": -6.85, "spread": "0.71 eV (9%)"}, "vibrations": "calculated", "notes_on_the_results": {"doubts": ["No barrier was found on the path to its product, so its rate is an upper limit."]}}, "notes_on_the_results": {"doubts": ["The search for poses also met a reacted state (MoCl₅ → MoCl₃* + Cl* + Cl*) at about -7.7 eV in r²SCAN+rVV10, below the bound molecule and every product on the surface that is given. No path to it is given, so the molecule may be held more firmly than these values and rates suggest."]}}, "Si₃N₄": {"cell": "1.16 nm², 105 atoms before the gas, 1×1 k-points and 510 eV", "doubts": ["Some of these results are doubtful; see the notes after them."], "whole_molecule": {"held_by": "1 bond between its Mo and the face's N and 2 hydrogen bonds between its Cl and the face's H", "shortest_distances_Å": {"its Mo to the face's N": 1.88, "its Cl to the face's H": 2.08}, "its_most_stretched_bond": "Mo–Cl, by 10%", "bader_charge_of_the_bound_molecule_e": -0.68, "binding_energy_eV": {"r²SCAN+rVV10": -2.49, "rev-vdW-DF2": -2.27, "optB88-vdW": -2.47, "HSE06-D3(BJ)": -2.83, "spread": "0.56 eV (22%)"}, "vibrations": "calculated", "desorption": {"log10_prefactor_per_second_at_400_C": 18.3, "log10_rate_constant_per_second": {"r²SCAN+rVV10": [-4.3, 0.8], "rev-vdW-DF2": [-2.2, 2.4, 5.2], "optB88-vdW": [-4.1, 0.9, 4.1], "HSE06-D3(BJ)": [-7.5, -1.8, 1.9]}}}, "fastest_reaction_by_r²SCAN+rVV10_at_400_C": {"equation": "N–H* + MoCl₅ → N–MoCl₄* + HCl", "sort": "exchange of its Cl with the face's N–H", "lengths_at_its_top_Å": {"N–H, parting": 3.25, "Mo–Cl, parting": 3.53, "Mo–N, forming": 1.92}, "vibrations": "calculated", "log10_prefactor_per_second_at_400_C": 12.4, "notes_on_the_results": {"doubts": ["At its path's end the HCl has given its proton to another atom, so its desorption energy includes its forming again."]}}, "other_reactions": [{"equation": "MoCl₅ → MoCl₅*, with new covalent bonds", "r²SCAN+rVV10": {"reaction_energy_eV": -1.59}, "notes_on_the_results": {"doubts": ["At 400 °C its product mostly falls back."]}}], "notes_on_the_results": {"doubts": ["One of the face's protons moved to, or well towards, another atom under the bound molecule. The binding includes that, and no barrier to it was searched for."]}}}, "inhibitor_on_the_clean_surfaces": {"Mo(110)": {"cell": "1.12 nm², 64 atoms before the gas, 3×3 k-points and 540 eV", "whole_molecule": {"held_by": "2 bonds between its O and the face's Mo and 4 bonds between its C and the face's Mo", "shortest_distances_Å": {"its O to the face's Mo": 2.08, "its C to the face's Mo": 2.26}, "its_most_stretched_bond": "C–O, by 18%", "bader_charge_of_the_bound_molecule_e": -1.02, "binding_energy_eV": {"r²SCAN+rVV10": -2.6, "rev-vdW-DF2": -2.31, "optB88-vdW": -2.25, "spread": "0.35 eV (13%)"}, "vibrations": "calculated", "desorption": {"log10_prefactor_per_second_at_400_C": 18.4, "log10_rate_constant_per_second": {"r²SCAN+rVV10": [-6.2, -0.7, 2.7], "rev-vdW-DF2": [-3.4, 4.5], "optB88-vdW": [-2.9, 1.9, 4.9]}}}, "fastest_reaction_by_r²SCAN+rVV10_at_400_C": {"equation": "butanal → C₄H₇O* + H*, by C–H scission", "doubts": ["Some of these results are doubtful; see the notes after them."], "sort": "scission of one of its C–H bonds", "lengths_at_its_top_Å": {"C–H, parting": 1.58}, "bader_charge_of_the_gas's_atoms_at_its_end_e": -1.55, "vibrations": "calculated", "log10_prefactor_per_second_at_400_C": 13.2, "notes_on_the_results": {"doubts": ["By r²SCAN+rVV10 at 400 °C its H could return within a second, so its rate holds only if that H is carried off."]}}}, "Si₃N₄": {"cell": "1.16 nm², 105 atoms before the gas, 1×1 k-points and 540 eV", "whole_molecule": {"held_by": "1 hydrogen bond between its O and the face's H", "shortest_distances_Å": {"its O to the face's H": 2.05}, "bader_charge_of_the_bound_molecule_e": -0.04, "binding_energy_eV": {"r²SCAN+rVV10": -0.71, "rev-vdW-DF2": -0.63, "optB88-vdW": -0.8, "HSE06-D3(BJ)": -0.74, "ωB97M-V": -0.75, "spread": "0.17 eV (24%)"}, "vibrations": "calculated", "desorption": {"log10_prefactor_per_second_at_400_C": 16.7, "log10_rate_constant_per_second": {"r²SCAN+rVV10": [11.2, 12.5, 13.2], "rev-vdW-DF2": [12.0, 13.1, "at once"], "optB88-vdW": [10.4, 11.8, 12.7], "HSE06-D3(BJ)": [11.0, 12.3, 13.0], "ωB97M-V": [10.9, 12.2, 13.0], "spread": [1.3, null]}}}, "fastest_reaction_by_r²SCAN+rVV10_at_400_C": {"equation": "butanal → C₄H₈O*, with new covalent bonds", "doubts": ["Some of these results are doubtful; see the notes after them."], "sort": "a reaction in which the face's Si–N bond parts", "lengths_at_its_top_Å": {"Si–N, parting": 1.89, "O–Si, forming": 2.53, "C–N, forming": 1.55}, "bader_charge_of_the_gas's_atoms_at_its_end_e": -0.49, "vibrations": "calculated", "log10_prefactor_per_second_at_400_C": 11.1, "notes_on_the_results": {"doubts": ["By r²SCAN+rVV10 at 400 °C its product mostly falls back, so its rate rests on the assumed further step, and would be higher if that is quicker."]}}, "other_reactions": [{"equation": "N–H* + butanal → N–(butanal·H)* (one of its paths)", "doubts": ["Some of these results are doubtful; see the notes after them."], "notes_on_the_results": {"doubts": ["At 400 °C its product mostly falls back.", "A neighbouring proton served, and at the path's end its group hasn't got the reacting group's own in return.", "Its reaction energy is that of a lower form of the product, to which no way was calculated."]}}, {"equation": "N–H* + butanal → N–(butanal·H)* (one of its paths)", "doubts": ["Some of these results are doubtful; see the notes after them."], "notes_on_the_results": {"doubts": ["At 400 °C its product mostly falls back.", "Its reaction energy is that of a lower form of the product, to which no way was calculated."]}}, {"equation": "NH₂* + butanal → N=C₄H₈* + H₂O"}]}}, "inhibitor_layers": {"Mo(110)": {"form": "a layer of C₄H₇O from butanal, held by O–Mo and C–Mo bonds (butanal → C₄H₇O* + ½ H₂)", "molecules_in_the_cell": 9, "molecules_per_nm2": 5.9, "height_Å": 5.9, "bonds_to_the_face": {"C–Mo": {"for_each_molecule": 2.0, "mean_Å": 2.39}, "O–Mo": {"for_each_molecule": 2.4, "mean_Å": 2.19}}, "share_of_the_face_hidden_from_above": 1.0, "widest_opening_from_above_Å": 0.3, "widest_opening_with_one_missing_Å": 0.4, "energy_of_adding_the_first_eV": {"r²SCAN+rVV10": -2.38, "rev-vdW-DF2": -2.19, "optB88-vdW": -2.13, "spread": "0.25 eV (11%)"}, "loss_by_H₂": {"equation": "C₄H₇O* + H₂ → butanal + H*", "doubts": ["Some of these results are doubtful; see the notes after them."], "reaction_energy_with_the_by_product_in_the_gas_eV": {"r²SCAN+rVV10": 0.95, "rev-vdW-DF2": 0.86, "optB88-vdW": 1.01, "spread": "0.15 eV (16%)"}, "vibrations": "calculated", "log10_rate_per_molecule_per_second": {"r²SCAN+rVV10": [-3.7, -1.8, -0.6], "rev-vdW-DF2": [-4.6, -2.5, -1.1], "optB88-vdW": [-3.6, -1.7, -0.5], "spread": [1.0, 0.8, 0.6]}, "notes_on_the_results": {"doubts": ["Its saddle is very loose, or another motion's.", "This is of H₂'s binding. No bound state of the whole molecule was found.", "The layer is crowded, in that its weakest molecule gains 1.8 eV less than a lone one in r²SCAN+rVV10. Any one molecule's loss can relieve that, so a fast loss may only thin the layer."]}}}, "Si₃N₄": {"doubts": ["Some of these results are doubtful; see the notes after them."], "height_Å": 5.4, "bonds_to_the_face": {"C–N": {"mean_Å": 1.43}, "O–Si": {"mean_Å": 1.67}}, "face's_protons_left_in_the_cell": {"N–H": 15}, "energy_of_adding_the_first_eV": {"r²SCAN+rVV10": -1.64, "rev-vdW-DF2": -1.47, "optB88-vdW": -1.55, "HSE06-D3(BJ)": -1.67, "ωB97M-V": -1.63, "spread": "0.20 eV (12%)"}, "notes_on_the_results": {"doubts": ["By r²SCAN+rVV10 this form wouldn't be taken up in 100 s at 100 Pa and then stay for a second, between 100 and 300 °C, so the layer may not form.", "The layer that we call full hides 18% of the face, not counting the face's own groups, and has an opening 9.6 Å wide. One more molecule can be added, and only our criterion on its energy stops the layer there."]}}}, "precursor_on_a_full_layer": {"Si₃N₄": "It wasn't calculated, since this layer isn't shown to stay at any of these temperatures, by any of the methods."}, "precursor_on_a_layer_with_one_molecule_missing": {"Mo(110)": {"cell": "1.54 nm², with 184 atoms in the slab and its layer, 2×2 k-points and a cutoff of 540 eV", "doubts": ["Some of these results are doubtful; see the notes after them."], "whole_molecule": {"held_by": "the charge that it has traded with the surface, with no bond or hydrogen bond, going by distances", "shortest_distances_Å": {"its Cl to an inhibitor's H": 2.66}, "height_of_its_Mo_above_the_undisturbed_layer's_highest_heavy_atom_Å": 1.1, "bader_charge_of_the_bound_molecule_e": -0.81, "binding_energy_eV": {"r²SCAN+rVV10": -1.83, "optB88-vdW": -1.67}, "vibrations": "estimated", "desorption": {"log10_prefactor_per_second_at_400_C": 16.8, "log10_rate_constant_per_second": {"r²SCAN+rVV10": [0.6, 4.2, 6.5], "rev-vdW-DF2": [4.7, 7.5, 9.1], "optB88-vdW": [2.2, 5.5, 7.5], "spread": [4.1, 3.3, 2.6]}}}, "fastest_reaction_by_r²SCAN+rVV10_at_400_C": {"doubts": ["Some of these results are doubtful; see the notes after them."], "sort": "scission of its Mo–Cl bond", "reaction_energy_eV": {"r²SCAN+rVV10": -2.86, "rev-vdW-DF2": -2.04, "optB88-vdW": -2.21, "spread": "0.82 eV (29%)"}, "vibrations": "from the clean face and estimated", "log10_prefactor_per_second_at_400_C": 12.4, "notes_on_the_results": {"doubts": ["A constrained structure stands in for its transition state, so its rate is rough.", "Its top is a structure with the whole precursor held where its way in between the inhibitors was hardest in the learned potential. That top, and so the barrier, are those of getting in between the inhibitors, and not of the change in bonds.", "The search moved inhibitors by up to 1.9 Å across the face, and the energies include that. No barrier to those moves was calculated, so the layer may block more than this shows.", "Other bonds changed too, or an inhibitor was pushed up, and the energies include that."]}}, "notes_on_the_results": {"doubts": ["The bound precursor is partly or wholly an ion, with no bond to the face or the layer. Such ions repel, so this binding holds only for about one to a cell, and doesn't show that they would fill the sites. No hybrid checked that transfer of charge, which semilocal functionals tend to overstate."]}}, "Si₃N₄": "It wasn't calculated, since this layer isn't shown to stay at any of these temperatures, by any of the methods."}, "comparison": {"about": "These are calculated steps on ideal slabs, and no forecast of whether or where a film grows, even where the methods agree. A rule that we built on such steps called 22 of 50 published cases of selective deposition rightly (44%), where always saying “no selectivity” gets 25. What follows comes from the same states as the rates above. The precursor's uptake is how often an empty site gains it for at least a second. Where the bound molecule stays that long, every collision is assumed to count, less any that a calculated saddle before that state turns back. Otherwise it's the collisions times the chance of its likeliest reaction that leaves its central atom there. It has a range where a product can fall back or carry that atom off, or where the whole molecule, if it ignored its neighbours, would fill most sites but leaves within a second, as the further step that uses that state up takes a second or no time. Where r²SCAN+rVV10 has a by-product leave within that second, its calculated exit is the further step, and gives no range. By our own criterion the inhibitor stays where a lone molecule takes the layer's form within 100 s at 100 Pa, and then can't return to the gas within a second. A form that loses an H to a metal, or an acidic one to a bare metallic nitride's N or a metal's adsorbed O (whose hop to the metal is assumed), stays instead unless it's over 0.2 eV uphill in free energy, with that H adsorbed or gone as H₂ at 0.1 Pa, and always where we lack the H's energy. The layer is then taken to be complete, unless heat removes one of its molecules, or takes one over the top of a scission on a metal (other than a β hydrogen's), within a second, which may only thin it, and the precursor then has no rate. Nor has it where a form that wouldn't last crosses such a top, or loses one of two fragments other than H, sooner than it returns to the gas. Otherwise, where no form stays the surface is taken to be clean, though a few molecules may still break there, and where only another form does, whose layer wasn't calculated, the precursor has no rate. A layer is full by our own cut-off on what a further molecule gains, and a missing molecule's site is as it was before the inhibitor came. Further bonds, cross-links and reactions of a molecule's leftover ligands are left out, and only a few sorts of loss were searched. A form that has given off a by-product is assumed not to return, though on a hydroxylated oxide it might, by taking a neighbouring OH's proton.", "the_inhibitor's_fate": {"Mo(110)": {"note": "These leave out its decomposition, which has no calculated rate.", "r²SCAN+rVV10": ["stays unless it decomposes", "stays but may not fill its layer", "stays but may not fill its layer"], "rev-vdW-DF2": ["stays but may not fill its layer", "stays but may not fill its layer", "stays but may not fill its layer"], "optB88-vdW": ["stays but may not fill its layer", "stays but may not fill its layer", "stays but may not fill its layer"]}, "Si₃N₄": {"r²SCAN+rVV10": ["reacts too slowly to stay", "doesn't stay", "doesn't stay"], "rev-vdW-DF2": ["reacts too slowly to stay", "doesn't stay", "doesn't stay"], "optB88-vdW": ["reacts too slowly to stay", "doesn't stay", "doesn't stay"], "HSE06-D3(BJ)": ["reacts too slowly to stay", "doesn't stay", "doesn't stay"], "ωB97M-V": ["reacts too slowly to stay", "doesn't stay", "doesn't stay"]}}, "log10_of_the_precursor's_uptake_on_Mo(110)_over_that_on_Si₃N₄": {"without the inhibitor": {"r²SCAN+rVV10": [0.0, 0.1, 0.5], "rev-vdW-DF2": [0.0, 0.5, "0.4 to 1.4"], "optB88-vdW": [0.0, 0.0]}}, "at_400_C": {"the inhibitor": "By r²SCAN+rVV10, on Mo(110) the inhibitor stays but may not fill its layer, and on Si₃N₄ it doesn't stay. On Mo(110) H₂ removes a better-held molecule of the layer in very roughly 10^2 s (C₄H₇O* + H₂ → butanal + H*, +0.9 eV), which may only thin it, as it's crowded. What that leaves can differ from the calculated gap. On Mo(110) the full layer's free energy is about 0.4 eV a cell above that of 6 of its 9 molecules, with its by-product at 0.1 Pa, so it may not fill. On Mo(110) no rate is given for the layer's loss by heat. The film's own surface is like Mo(110), so in this model further doses of the inhibitor would fare on the film as they do there.", "without the inhibitor": "By r²SCAN+rVV10, on Mo(110) the precursor binds by 6.8 eV and stays, and is assumed to be taken up at every collision, which is an upper limit, as any barrier on its way in is left out. On Si₃N₄ the precursor is taken up by reacting (N–H* + MoCl₅ → N–MoCl₄* + HCl), at about 10^4 s⁻¹. On Si₃N₄ that uptake is an empty site's, but most sites hold the whole molecule, and so react at about 10^2 s⁻¹. Its calculated uptake is within tenfold on the two by all 3 methods. It's over 1 s⁻¹ on both by all 3 methods."}}, "run_times": {"about": "Measured hours of all the calculations that this pair draws on, most of which other records share. A card is a GPU.", "programs": ["dft", "dft", "PET-MAD-S 1.6.0", "simple-dftd3 1.7"], "r²SCAN+rVV10": {"core_hours": 1499.51, "card_hours": 0.29}, "rev-vdW-DF2": {"core_hours": 230.02}, "optB88-vdW": {"core_hours": 181.2}, "HSE06-D3(BJ)": {"core_hours": 0.92, "card_hours": 0.16}, "ωB97M-V": {"core_hours": 11.57, "card_hours": 0.16}, "searches, and other runs": {"core_hours": 567.27, "card_hours": 0.23}}}